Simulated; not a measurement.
{"formula": "BaTeS2", "space_group": "Imm2", "property": "large polarons", "method": {"name": "r²SCAN+rVV10, by Fröhlich's model and Feynman's solution of it, from the band masses, the Born charges and the vibrations at Γ, with the response to a field in r²SCAN", "program": "dft", "known_error": "In our tests on six simple semiconductors and halides, the electrons' coupling lay within 20% of the value that follows from measurements in five (listed by Devreese, arXiv:cond-mat/0004497) and was half of it in CuCl (whose measured phonon we took from memory), and holes, edges of d or f bands and compounds of Pb, Bi or Po weren't tested."}, "notes": ["Spin–orbit coupling is left out. Where an edge is made of the levels of Te, other than s levels, it can change that carrier's mass severalfold, and the other values change with the mass.", "Masses are in electron masses, at the polar phonons' energy from each band edge, and α is the Fröhlich coupling. The model leaves out short-range forces, which can trap a carrier whatever its α.", "Here k is in the reciprocal vectors of the cell that is given.", "The remaining notes are on the crystal's structure and ground state.", "Without spin–orbit coupling, a narrow gap in r²SCAN+rVV10 of a compound of Sb, Te, Hg or Tl can be too wide as well as too narrow."], "caution": "Some of these results are doubtful; see the notes after them.", "structure": {"cell": {"a": 5.018, "b": 8.851, "c": 5.477}, "sites": [["Ba", "2a", 0, 0, 0], ["Te", "2b", 0, 0.5, 0.0164], ["S", "4d", 0, 0.3016, 0.3168]], "relaxed_in": "r²SCAN+rVV10", "starting_structure": "a calculated one from the Alexandria database"}, "values": {"electron_frohlich_coupling": 1.8, "electron_polaron_binding_meV": 41, "electron_polaron_mass_m_e": 1.7, "hole_frohlich_coupling": 1.26, "hole_polaron_binding_meV": 28, "hole_polaron_mass_m_e": 0.7, "mean_longitudinal_polar_phonon_meV": 22}, "ground_state": {"method": "r²SCAN+rVV10", "program": "dft", "energy_above_hull_meV_per_atom": 62, "magnetic_order": "none"}, "notes_on_the_results": {"notes": ["ε∞ is 5.73 and ε₀ is 9.01, and 1/ε∞ − 1/ε₀, as a mean over directions, is 0.0642. The longitudinal polar modes that screen most lie between 12 and 42 meV. One mean stands for them only roughly.", "Electrons, at a point near k = (0, 0.44, 0): the conductivity mass is 1.2, and α uses ⟨√m⟩² = 1.2. Summed over the polar modes, α is 1.80, and with a mean phonon of 22 meV the length √(ħ/2mω) is 11.9 Å. The polaron is bound by 40.9 meV, and its mass is 1.7.", "Holes, at the zone-boundary point k = (0, 1, 0): the conductivity mass is 0.54, and α uses ⟨√m⟩² = 0.60. Summed over the polar modes, α is 1.26, and with a mean phonon of 22 meV the length √(ħ/2mω) is 17.1 Å. The polaron is bound by 28.3 meV, and its mass is 0.70. With the band's anisotropy, the coupling is taken to add to the polaron's mass as α = 1.41 would in a round band. By direction and band, the masses run from about 0.32 to 1.4 or more, so one mass stands for them only roughly.", "With so narrow a calculated gap, ε∞ and a light band's mass can be far off, and the polarons' values with them.", "The remaining notes are on the crystal's structure and ground state.", "The crystal's relaxation moved far from the starting structure.", "The crystal's relaxation began in space group Cm with 4 atoms in the primitive cell, and ended within 0.03 Å of the higher symmetry of space group Imm2."]}, "run_times": {"this_property": ["r²SCAN+rVV10 finite-difference Γ-point phonons with their ground state (4 atoms, 180 k-points): 3.2 min on 16 vCPUs (Intel Xeon).", "r²SCAN DFPT permittivity and Born charges with their ground state (4 atoms, 180 k-points, 720-point k-mesh for the field's response in a reduced basis, 1,920-point k-mesh for the sum of the electric susceptibility): 2.3 min on 16 vCPUs (Intel Xeon).", "r²SCAN+rVV10 single point with band energies, 3 runs (4 atoms, 72 k-points): from 7 s (bands at 1 k-point) to 26 s (bands at 197 k-points) on 4 vCPUs (Intel Xeon), summing to 58 s.", "Together these used 91 vCPU-minutes."]}}